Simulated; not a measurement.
{"series": "K_ad in monolayer WS₂", "what_changes": "the biaxial strain", "about": "These values are gathered from the members' own records, and the series may have further members that aren't given here. A pair of members is compared in the methods that have both. The methods disagree on it if two put it in opposite orders, each by more than any stated margin, and it's otherwise too close to tell if one is within that margin. Signs are counted likewise. A percentage is null where the mean size is within the margin. Agreement between methods doesn't show that they're right.", "quantities": [{"quantity": "the neutral defect's formation energy, with every element from its own phase, in eV", "methods_and_checks": ["Plane-wave DFT, of single defects or pairs in free-standing monolayers, in cells of 72 to 252 sites at Γ, with no spin–orbit coupling. Each charge's lowest shape and spin was searched for, and charged cells are corrected to a lone defect. HSE06, r²SCAN+rVV10 and rev-vdW-DF2 are relaxed on their own lattices. The screened hybrid, whose exact exchange follows the sheet's screening, is a single point on HSE06's structure. X_Y is X on a site of Y, v a vacancy, ad an adatom and i an interstitial. The levels missed their lab check, by about 15% of the gap against 12 that were measured on substrates, and ordered those no better than chance. HSE06's type of doping was right in 24 of 26 cases. No formation energy was checked against a measurement."], "members": [{"member": "-2%", "note": "The defect overlaps its images, so this value depends on the cell's size. In r²SCAN+rVV10 it moves by +0.14 eV from Γ to the zone's boundary. In r²SCAN+rVV10 and rev-vdW-DF2 a carrier spreads over the cell, unlike in HSE06.", "HSE06": -0.17, "r²SCAN+rVV10": -0.55, "rev-vdW-DF2": -0.5}, {"member": "0%", "note": "A carrier spreads over the cell, so this value depends on the cell's size. In r²SCAN+rVV10 it moves by +0.31 eV from Γ to the zone's boundary.", "HSE06": -0.37, "r²SCAN+rVV10": -0.72, "rev-vdW-DF2": -0.53}, {"member": "+2%", "note": "A carrier spreads over the cell, so this value depends on the cell's size. In r²SCAN+rVV10 it moves by +0.35 eV from Γ to the zone's boundary.", "HSE06": -0.77, "r²SCAN+rVV10": -1.09, "rev-vdW-DF2": -0.88}, {"member": "+4%", "note": "A carrier spreads over the cell, so this value depends on the cell's size. In r²SCAN+rVV10 it moves by +0.35 eV from Γ to the zone's boundary.", "HSE06": -1.14, "r²SCAN+rVV10": -1.43, "rev-vdW-DF2": -1.2}], "agreement": {"margin": 0.1, "all methods": {"on_each_member's_sign": {"agree": 4, "disagree": 0}, "on_each_pair's_order": {"agree": 5, "disagree": 0, "too_close_to_tell": 1}}, "r²SCAN+rVV10 against HSE06": {"on_each_member's_sign": {"agree": 4, "disagree": 0}, "on_each_pair's_order": {"agree": 6, "disagree": 0}, "mean_difference": -0.335, "mean_absolute_difference_as_percent_of_the_mean_size": 54.7, "mean_absolute_difference_in_changes_between_members_as_percent_of_their_mean_size": 9.1}, "rev-vdW-DF2 against HSE06": {"on_each_member's_sign": {"agree": 4, "disagree": 0}, "on_each_pair's_order": {"agree": 5, "disagree": 0, "too_close_to_tell": 1}, "mean_difference": -0.165, "mean_absolute_difference_as_percent_of_the_mean_size": 26.9, "mean_absolute_difference_in_changes_between_members_as_percent_of_their_mean_size": 26.0}}}, {"quantity": "the (+1/0) level, in eV above the middle of each method's own gap", "methods_and_checks": ["Plane-wave DFT, of single defects or pairs in free-standing monolayers, in cells of 72 to 252 sites at Γ, with no spin–orbit coupling. Each charge's lowest shape and spin was searched for, and charged cells are corrected to a lone defect. HSE06, r²SCAN+rVV10 and rev-vdW-DF2 are relaxed on their own lattices. The screened hybrid, whose exact exchange follows the sheet's screening, is a single point on HSE06's structure. X_Y is X on a site of Y, v a vacancy, ad an adatom and i an interstitial. The levels missed their lab check, by about 15% of the gap against 12 that were measured on substrates, and ordered those no better than chance. HSE06's type of doping was right in 24 of 26 cases. No formation energy was checked against a measurement."], "members": [{"member": "-2%", "note": "HSE06's gap is 2.55 eV. The defect overlaps its images, so this value depends on the cell's size. In r²SCAN+rVV10 it moves by +0.14 eV from Γ to the zone's boundary. In the screened hybrid, r²SCAN+rVV10, rev-vdW-DF2 and r²SCAN+rVV10 with spin–orbit coupling a carrier spreads over the cell, unlike in HSE06.", "HSE06": 0.75, "screened hybrid": 0.7, "r²SCAN+rVV10": 0.61, "rev-vdW-DF2": 0.49}, {"member": "0%", "note": "HSE06's gap is 2.36 eV. A carrier spreads over the cell, so this is a shallow, band-like level whose depth is mostly set by the cell's size, above all in the screened hybrid. In r²SCAN+rVV10 it moves by +0.31 eV from Γ to the zone's boundary.", "HSE06": 0.74, "screened hybrid": 0.72, "r²SCAN+rVV10": 0.61, "rev-vdW-DF2": 0.57}, {"member": "+2%", "note": "HSE06's gap is 1.87 eV. A carrier spreads over the cell, so this is a shallow, band-like level whose depth is mostly set by the cell's size, above all in the screened hybrid. In r²SCAN+rVV10 it moves by +0.35 eV from Γ to the zone's boundary.", "HSE06": 0.5, "screened hybrid": 0.49, "r²SCAN+rVV10": 0.36, "rev-vdW-DF2": 0.37}, {"member": "+4%", "note": "HSE06's gap is 1.38 eV. A carrier spreads over the cell, so this is a shallow, band-like level whose depth is mostly set by the cell's size, above all in the screened hybrid. In r²SCAN+rVV10 it moves by +0.35 eV from Γ to the zone's boundary.", "HSE06": 0.26, "screened hybrid": 0.25, "r²SCAN+rVV10": 0.15, "rev-vdW-DF2": 0.16}], "agreement": {"margin": 0.1, "all methods": {"on_each_member's_sign": {"agree": 4, "disagree": 0}, "on_each_pair's_order": {"agree": 5, "disagree": 0, "too_close_to_tell": 1}}, "screened hybrid against HSE06": {"on_each_member's_sign": {"agree": 4, "disagree": 0}, "on_each_pair's_order": {"agree": 5, "disagree": 0, "too_close_to_tell": 1}, "mean_difference": -0.0225, "mean_absolute_difference_as_percent_of_the_mean_size": 4.0, "mean_absolute_difference_in_changes_between_members_as_percent_of_their_mean_size": 7.6}, "r²SCAN+rVV10 against HSE06": {"on_each_member's_sign": {"agree": 4, "disagree": 0}, "on_each_pair's_order": {"agree": 5, "disagree": 0, "too_close_to_tell": 1}, "mean_difference": -0.13, "mean_absolute_difference_as_percent_of_the_mean_size": 23.1, "mean_absolute_difference_in_changes_between_members_as_percent_of_their_mean_size": 5.8}, "rev-vdW-DF2 against HSE06": {"on_each_member's_sign": {"agree": 4, "disagree": 0}, "on_each_pair's_order": {"agree": 5, "disagree": 0, "too_close_to_tell": 1}, "mean_difference": -0.165, "mean_absolute_difference_as_percent_of_the_mean_size": 29.3, "mean_absolute_difference_in_changes_between_members_as_percent_of_their_mean_size": 30.4}}}]}